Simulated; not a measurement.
{"film": "amorphous In–Ga–Zn oxide (In:Ga:Zn = 3:1:2)", "defect": "an oxygen vacancy", "series": "Oxygen vacancies in amorphous In–Ga–Zn oxide (In:Ga:Zn = 3:1:2), from site to site", "method": "Plane-wave PAW DFT in our DFT code, at the one k-point (¼, ¼, ¼) and at the film's own fixed lattice. r²SCAN found the structures, with the middle of a smooth cutoff at 330 eV in the searches and then at 540 eV. HSE06, DD-PBE0 and HISS are single points at those structures, at 510 eV. DD-PBE0 has 1/ε∞ = 0.26 of exact exchange, by the film's calculated ε∞, and HISS is a double range-separated hybrid. An even number of electrons was relaxed without spin, and then tested for a lower magnetic state in r²SCAN, but in the hybrids only at saddles with a narrow gap. \"HSE06, relaxed\" is no single point, but has each structure converged again in HSE06. At each charge DFT relaxed starting structures about the site, and for a full shell that stayed there a learned potential proposed more. The lowest form at the site was taken, which needn't be the lowest in the cell. Where hops were searched, it then settled, step by step, into any lower minimum that it reaches with its electrons kept, either over less than 0.2 eV or, if that minimum is no hop away, by a way no higher than its lowest hop. Values are for the settled form unless they say otherwise. A vacancy lies at that O site of the perfect film which is left over when all O are matched to those by the least movement, so it can move while trapped electrons stay on some of the same metals. An ionised one often settles at another site, and its main level then includes that move. Annealing, which wasn't done, would let an ionised one find lower sites and the glass close up further about it, and so raise its levels. A formation energy has the Fermi level at the conduction edge, counts O from ½O₂ and H from ½H₂ at rest, and has Kumagai and Oba's correction for a charge's images. A level (q/q′) is the Fermi level at which those charges tie. Levels are counted from the same method's conduction edge in the perfect cell, with its atoms at rest, so a negative one is in the gap and a positive one in the band. That edge is at Γ, from a 2×2×2 mesh. Electrons that spread over more than a quarter of the atoms are the band's, and give no value. Atoms' shares and charges, lengths and harmonic wavenumbers are r²SCAN's. A free energy adds the ideal gas and three modes for each atom that comes or goes, and no other change in the film's vibrations or edges. To see whether the glass itself had relaxed, each full shell's form was undone, with any missing O put back in the best of up to 25 holes. A form one hop away wasn't, and may include such a gain. It's the end of one of the lowest few hops, and others may end lower. In, Ga and Zn count as bonded to O within 2.65, 2.35 and 2.5 Å, and to H within 2.45, 2.2 and 2.25. A bond to O is broken or made if it passes that by 0.15 Å on both sides. Coordinates are in Å from the O, the vacant site, the H or the middle of two H.", "film's_making": "The film is modelled by 7 cubic, periodic and stoichiometric cells of 168 atoms, with no surface and no hydrogen of their own. A learned potential cooled each from a melt, at 10 K/ps from 1,900 to 700 K, at no pressure. 1 more of this film's cells was dropped for beginning to crystallise. r²SCAN relaxed the cells to zero pressure, though a cube keeps a shear stress of about 1 GPa, and aged them: it put a vacancy (neutral, and +2) or a proton at each O, or a hydride beside each metal atom, relaxed, undid that and relaxed again, and kept any form that was over 0.04 eV lower with no O–O or metal–metal bond. A wider search can still find lower ones. A sputtered or ALD film isn't made so, and its structure may differ.", "known_errors": "At 34 sites r²SCAN's search was repeated with twice the effort and another seed. Of their 60 forms, 49 kept their energy within 0.05 eV. Seven came out lower, by up to 0.4 eV (about 30% of r²SCAN's gap), and four higher, by up to 0.75. Forms in five compositions were relaxed again in cells eight times as large, in r²SCAN at the lower cutoff and with no new search. Some bare vacancies then gave their electrons to the band, and fell by 0.4 to 1.5 eV (30% of r²SCAN's gap or more), so the small cell can hold forms that a film wouldn't. They were all three neutral ones whose filled level lay within 0.3 eV of the conduction edge, three of 13 from there to 0.7, and seven of nine at +1 within 0.6, but none of 13 deeper forms. With electrons kept at the defect, 39 levels moved by 0.05 eV (root mean square; 4% of that gap), and 81 formation energies by 0.06, but 20 others, in which more than five atoms move over 0.5 Å, by 0.18 (15%). At the same structures, 16 r²SCAN levels differed in VASP by 0.04 eV, and 40 formation energies by 0.07 (root mean squares; 3 and 5% of the gap). From each method's conduction edge, 29 levels lay on average 0.57 eV higher in r²SCAN than in the RPA with G₀W₀'s edge, and 0.40 higher in HSE06 (19 and 14% of G₀W₀'s gap). DD-PBE0's and HISS's differed from the RPA's by 2 and 5% of it (root mean squares), though their gaps are 17% wider. Where the ionised vacancy barely stays at its site, how far it settles depends on the search. ", "lab_check": "We found no measured thermodynamic level or formation energy of this defect in an amorphous film, so those and their trends with composition are unchecked. In crystalline ZnO, each method makes the vacancy deep, with no stable +1 charge, as is observed. Its filled level's depth there was 32% (1.0 eV) less than its absorption peak's energy in HSE06, which misses our bar of 0.8 eV, and 9 to 11% less in DD-PBE0 and HISS. With no bar set, 53 neutral vacancies' filled levels in amorphous InGaZnO₄ were compared with the mean optical depths of states in two sorts of transistor, which were put down to vacancies only by comparison with DFT. On average HSE06's were 17 and 31% too shallow, DD-PBE0's 36 and 13% too deep, and HISS's within 15%. HSE06's gap of amorphous InGaZnO₄ is 21% under measured ones, and DD-PBE0's and HISS's are 8 to 9% over.", "cell": {"atoms": "In36 Ga12 Zn24 O96", "side_Å": 12.87, "film's_density_g/cm³": 6.19}, "site": "cell 2, site 148 (In2Ga), an O that was chosen at random, apart from its cell's others, but its defect then led to a lower form of the cell, in which it needn't be a typical one", "that_O_in_the_perfect_film": {"its_metals_(and_how_many_O_each_has)": "Ga at 1.82 Å (4 O), In at 2.11 Å (5 O), In at 2.13 Å (6 O)", "Bader_charge_e": -1.3, "electron's_potential_energy_over_the_mean_at_O_eV": -0.03, "atoms_within_3.5_Å_xyz": "O 0.00 0.00 0.00; Ga 1.37 0.45 1.11; In 0.01 -2.11 -0.13; In -1.45 1.45 -0.58; O 1.99 -1.68 -0.76; O -2.03 1.23 1.57; O -2.70 -0.26 -0.95; O 2.44 1.60 0.18; O 0.74 1.18 2.68; O -1.87 -2.39 0.74; O 2.37 -0.86 2.00; Ga -1.03 0.70 3.00; O -0.48 3.26 -0.02; Zn -3.15 -0.45 0.94; O -0.73 -1.11 3.17"}, "cell's_gap_eV": {"r²SCAN": 1.19, "HSE06": 2.33, "DD-PBE0": 3.12, "HISS": 3.24, "HSE06, relaxed": 2.39}, "calculated_static_permittivity_in_the_correction": 13.9, "charges": [{"charge": "+2", "starting_structures": "27, of which 1 went to another place or bonding", "film's_change": {"furthest_move": "Ga by 1.16 Å", "move_over_0.5_Å": "1 Ga, 6 O, 1 In and 2 Zn", "bonds_broken": "4 In–O and 4 Zn–O", "bonds_made": "4 In–O, 3 Ga–O and 4 Zn–O"}, "atoms_within_3.5_Å_xyz": "O 1.77 1.23 0.14; In 0.25 -1.98 0.84; In -1.66 1.67 -0.71; O 1.78 -1.71 -0.64; O -1.91 1.28 1.44; O -2.64 -0.18 -0.84; Ga 2.40 0.47 1.71; O -0.72 -1.13 2.76; O -1.71 -2.49 0.61; O 1.90 -1.29 2.06; Ga -0.92 0.72 2.86; O 0.88 1.05 2.79; In 3.08 0.21 -1.11; Zn 1.31 3.13 0.26; Zn -2.03 -1.51 -2.29; O -0.58 3.37 -0.08", "formation_energy_eV": {"r²SCAN": 2.08, "HSE06": 2.24, "DD-PBE0": 2.96, "HISS": 3.47, "HSE06, relaxed": 2.31}, "of_which_the_images'_correction_in_r²SCAN_eV": 0.31}, {"charge": "+1", "starting_structures": "6, of which 4 gave electrons to the conduction band", "trapped_electrons": {"of_the_highest_filled_level": "Ga with 3 O has 22% (and gains 0.42 e), In with 4 O has 14% (and gains 0.27 e)", "closest_of_those_metals": "Ga–In at 2.95 Å, against 3.15 in the perfect film"}, "film's_change": {"furthest_move": "O by 0.80 Å", "move_over_0.5_Å": "2 O", "bonds_broken": "1 In–O", "bonds_made": "1 In–O"}, "trapped_electrons'_Kohn–Sham_level_eV": {"r²SCAN": -0.57, "HSE06": -1.14, "DD-PBE0": -1.88, "HISS": -1.78, "HSE06, relaxed": -1.17}, "formation_energy_eV": {"r²SCAN": 3.87, "HSE06": 3.94, "DD-PBE0": 4.33, "HISS": 4.87, "HSE06, relaxed": 3.93}, "of_which_the_images'_correction_in_r²SCAN_eV": 0.09}, {"charge": "0", "starting_structures": "30, of which 6 gave electrons to the conduction band", "trapped_electrons": {"of_the_highest_filled_level": "In with 4 O has 23% (and gains 0.68 e), In with 5 O has 14% (and gains 0.39 e)", "closest_of_those_metals": "In–In at 3.03 Å, against 3.87 in the perfect film"}, "film's_change": {"furthest_move": "Ga by 1.08 Å", "move_over_0.5_Å": "1 Ga, 5 O, 2 In and 2 Zn", "bonds_broken": "6 In–O and 3 Zn–O", "bonds_made": "4 In–O, 2 Ga–O and 4 Zn–O"}, "atoms_within_3.5_Å_xyz": "In -0.91 1.06 -0.61; In 0.15 -1.55 0.54; O 1.99 1.38 0.06; O 1.88 -1.68 -0.77; O -1.95 1.24 1.49; O -2.73 -0.24 -0.86; O 1.97 -1.08 1.89; Ga 2.26 0.72 1.73; O -0.66 -1.12 2.81; O 0.79 1.22 2.74; O -1.70 -2.52 0.65; Ga -0.97 0.70 2.91; O -0.47 3.18 -0.12; In 3.20 0.16 -1.15; Zn -2.09 -1.53 -2.28", "trapped_electrons'_Kohn–Sham_level_eV": {"r²SCAN": -0.25, "HSE06": -0.72, "DD-PBE0": -1.42, "HISS": -1.15, "HSE06, relaxed": -0.96}, "formation_energy_eV": {"r²SCAN": 3.11, "HSE06": 2.87, "DD-PBE0": 2.91, "HISS": 3.36, "HSE06, relaxed": 2.87}}], "level_(+2/0)_from_the_conduction_edge_eV": {"r²SCAN": 0.51, "HSE06": 0.31, "DD-PBE0": -0.02, "HISS": -0.05, "HSE06, relaxed": 0.28}, "stable_charge_at_the_conduction_edge,_before_any_hop": {"r²SCAN": "+2", "HSE06": "+2", "DD-PBE0": "0", "HISS": "0", "HSE06, relaxed": "+2"}, "those_methods_agree_on_it": false, "notes": ["Adding this defect and undoing it lowered the cell by 0.39 eV in r²SCAN, so the search began again from the lower cell, in which the chosen O may have moved, and all values are counted from that.", "At charge +2, the film doesn't go back once the defect is undone, but in r²SCAN stays 0.27 eV over where it began.", "At charge +1, in r²SCAN, the highest filled level lies over the conduction edge or within 0.6 eV of it, so in a larger cell the band may take its electrons.", "At charge +1, the program warns of unconfirmed_state in relaxed HSE06.", "At charge +1, the form given is a separate and much higher structure, and not the lowest charge's form with one electron fewer, so no level is taken from it.", "At charge 0, in r²SCAN, the highest filled level lies over the conduction edge or within 0.3 eV of it, so in a larger cell the band may take its electrons.", "At charge 0, r²SCAN's search found a way under 0.2 eV high on which it gives electrons to the conduction band.", "At charge 0, the film doesn't go back once the defect is undone, but in r²SCAN stays 0.27 eV over where it began."], "note_on_the_runs": "A run of rough relaxations has up to four, with the time of all and the steps of the longest.", "run_times": ["rough r²SCAN relaxations of a search, in our DFT code, 58 runs (167 to 168 atoms): 39 to 710 s each on 8 vCPUs (AMD EPYC).", "relaxations with a learned potential, and not DFT, 4 runs (167 atoms): 5 to 11 s each on one shared H100.", "r²SCAN relaxation and single point, in our DFT code, 7 runs (167 to 168 atoms): 155 to 640 s each on 8 vCPUs (AMD EPYC).", "single points in HSE06, DD-PBE0, HISS, with the search for lower states, in our DFT code, 3 runs (167 to 168 atoms): 39 to 48 s each on one H200.", "HSE06 relaxation and single point, in our DFT code, 3 runs (167 to 168 atoms): 21 to 30 s each on one H200.", "rough r²SCAN relaxations of a search, in our DFT code, 3 runs (167 atoms): 140 to 219 s each on 4 vCPUs (AMD EPYC).", "single points in HSE06, DD-PBE0, HISS, with the search for lower states, in our DFT code (167 atoms): 186 s on one H100.", "HSE06 relaxation and single point, in our DFT code (167 atoms): 76 s on one H100.", "the molecule O₂ in each method, in our DFT code (2 atoms): 46 s on one H200.", "r²SCAN force constants by finite differences, in our DFT code (168 atoms): 233 s on 8 vCPUs (AMD EPYC).", "single points in r²SCAN, HSE06, DD-PBE0, HISS, with the search for lower states, in our DFT code (168 atoms): 120 s on one H200.", "single points in HSE06, with the search for lower states, in our DFT code (168 atoms): 41 s on one H200."]}